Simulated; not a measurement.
{"formula": "C15H20BrNO3", "space_group": "P2_1", "property": "spin–orbit splittings at the band edges", "method": {"name": "r²SCAN with spin–orbit coupling", "program": "dft", "known_error": "In our tests on 11 semiconductors with no atom heavier than tellurium, r²SCAN's split-off energies were typically 5% under the measured ones (in Carrier and Wei, arXiv:cond-mat/0403409), while its gaps are usually too narrow, and its spin splittings have had only one test against measurement (Sakano et al., arXiv:1205.3005)."}, "notes": ["The bands, and so the gap, were made self-consistent with spin–orbit coupling, with no atom moved.", "Coordinates of k are in the reciprocal axes of the conventional cell.", "The remaining notes are on the crystal's structure and ground state.", "In a crystal of molecules, the gap in r²SCAN+rVV10 was typically 35 to 45% narrower than by G₀W₀ in our tests."], "values": {"r²SCAN_gap_without_the_coupling_eV": 3.62, "r²SCAN_gap_with_the_coupling_eV": 3.62, "valence_top_at": "zone-boundary point k = (0, 0, 0.5)", "conduction_bottom_at": "zone-boundary point k = (0.5, 0, −0.5)", "valence_spin_splitting_meV": 0, "valence_spin_splitting_coefficient_α_eV_Å": "under 0.05", "conduction_spin_splitting_meV": 0, "conduction_spin_splitting_coefficient_α_eV_Å": "under 0.05"}, "structure": {"cell": {"a": 8.252, "b": 10.349, "c": 8.891, "beta": 107.94}, "sites": [["C", "2a", 0.0041, -0.0004, 0.2474], ["C", "2a", 0.0539, 0.4373, 0.9143], ["C", "2a", 0.0474, 0.5879, 0.3491], ["C", "2a", 0.0578, 0.8708, 0.6355], ["C", "2a", 0.0856, 1, 0.6778], ["C", "2a", 0.1082, 0.3299, 0.4378], ["C", "2a", 0.1947, 0.0256, 0.3006], ["C", "2a", 0.2121, 0.5462, 0.4269], ["C", "2a", 0.2219, 0.8572, 0.1088], ["C", "2a", 0.2432, 0.4173, 0.473], ["C", "2a", 0.298, 0.3545, 0.1016], ["C", "2a", 0.2931, 0.9059, 0.2797], ["C", "2a", 0.3124, 0.7392, 0.0754], ["C", "2a", 0.4212, 0.3681, 0.5444], ["C", "2a", 0.4654, 0.5355, 0.7535], ["H", "2a", 0.0297, 0.4335, 0.6712], ["H", "2a", 0.0228, 0.6866, 0.3078], ["H", "2a", 0.0419, 0.5042, 1.0076], ["H", "2a", 0.0665, 0.5895, 0.7555], ["H", "2a", 0.1638, 0.8041, 0.6566], ["H", "2a", 0.1334, 0.2296, 0.4716], ["H", "2a", 0.2238, 0.277, 0.1316], ["H", "2a", 0.2229, 0.105, 0.2314], ["H", "2a", 0.24, 0.056, 0.424], ["H", "2a", 0.2282, 0.9352, 0.0267], ["H", "2a", 0.254, 0.7063, 0.9541], ["H", "2a", 0.3096, 0.434, 0.1854], ["H", "2a", 0.2752, 0.8285, 0.3566], ["H", "2a", 0.3169, 0.6145, 0.4495], ["H", "2a", 0.3065, 0.6605, 0.1556], ["H", "2a", 0.3321, 0.5207, 0.7424], ["H", "2a", 0.4246, 0.3195, 0.1094], ["H", "2a", 0.446, 0.7621, 0.092], ["H", "2a", 0.4845, 0.6309, 0.7091], ["H", "2a", 0.4641, 0.0301, 0.1209], ["O", "2a", 0.0468, 0.8253, 0.0822], ["O", "2a", 0.2212, 0.3976, 0.9437], ["O", "2a", 0.4685, 0.2738, 0.4836], ["N", "2a", 0.4757, 0.9326, 0.3294], ["Br", "2a", 0.3119, 0.0608, 0.7702]], "relaxed_in": "r²SCAN+rVV10", "starting_structure": "a measured one from the Crystallography Open Database"}, "ground_state": {"method": "r²SCAN+rVV10", "program": "dft", "energy_above_hull_meV_per_atom": 202, "magnetic_order": "none"}, "notes_on_the_results": {"notes": ["Without the coupling, neither edge is a threefold level that lies clear of the other bands, so no split-off energy is given.", "Spins at the valence edge: the band's two branches lie within 1 meV of each other. Near the zone-boundary point k = (0, 0, 0.5) they have no splitting that is linear in k, or one with a coefficient under 0.05 eV Å.", "Spins at the conduction edge: the band's two branches lie within 1 meV of each other. Near the zone-boundary point k = (0.5, 0, −0.5) they have no splitting that is linear in k, or one with a coefficient under 0.05 eV Å.", "The remaining notes are on the crystal's structure and ground state.", "Its volume ends 8% smaller than in the measured structure from which it began. The calculation leaves out thermal and zero-point expansion."]}, "run_times": {"this_property": ["r²SCAN single point, 2 runs (80 atoms): 23 s (60 k-points) and 26 s (16 k-points) on 16 vCPUs.", "r²SCAN single point with band energies, 2 runs (80 atoms, 16 k-points): 34 s (bands at 63 k-points) and 55 s (bands at 35 k-points) on 16 vCPUs.", "r²SCAN+SOC single point with band energies (80 atoms, 16 k-points, with a search for the band edges over many further k-points): 3.4 min on 16 vCPUs (AMD EPYC).", "Together these used 91 vCPU-minutes."]}}